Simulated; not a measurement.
{"formula": "LaPt3Zn2", "space_group": "P6/mmm", "property": "plasma frequency and Fermi velocity", "method": {"name": "r²SCAN", "program": "The DFT code and BoltzTraP2 26.3.1", "known_error": "In our tests on 28 metals, its plasma frequencies missed the measured ones by 13% in the median and were mostly too high, most of all in the magnets Fe and FeSn, at 1.7 and 2.6 times the measured."}, "notes": ["BoltzTraP2 interpolated the bands from 2592 irreducible k-points. The sums over the Fermi surface are at 300 K, without spin–orbit coupling. The plasma frequency is Drude's, unscreened. All electrons are taken to have one mean free path λ, which isn't calculated. Correlations that make electrons heavier are left out."], "values": {"plasma_frequency_eV": 4.89, "rms_fermi_velocity_1e5_m_per_s": 6.56, "resistivity_times_mean_free_path_1e-16_ohm_m2": 14.6, "lowest_plasma_frequency_eV": 3.66, "highest_plasma_frequency_eV": 6.69, "resistivity_times_mean_free_path_along_best_axis_1e-16_ohm_m2": 8.92, "resistivity_times_mean_free_path_along_worst_axis_1e-16_ohm_m2": 21.6}, "structure": {"cell": {"a": 5.58, "c": 3.996}, "sites": [["La", "1a", 0, 0, 0], ["Pt", "3g", 0.5, 0, 0.5], ["Zn", "2c", "1/3", "2/3", 0]], "relaxed_in": "r²SCAN", "starting_structure": "a calculated one from the Open Quantum Materials Database"}, "ground_state": {"method": "r²SCAN", "program": "dft", "energy_above_hull_meV_per_atom": 0, "magnetic_order": "none"}, "notes_on_the_results": {"notes": ["The plasma frequency is 3.66 eV in the ab plane and 6.69 along c, with a root mean square of 4.89. On their own k-mesh, these sums have 0.38 states per eV and atom at the Fermi level.", "The resistivity times λ is 21.6 × 10⁻¹⁶ Ω m² in the ab plane and 8.92 along c, with a harmonic mean of 14.6."]}, "run_times": {"this_property": ["r²SCAN single point with band energies, 6 runs (6 atoms, 490 k-points): from 10 s (bands at 84 k-points) to 27 s (bands at 320 k-points) on 4 vCPUs (AMD EPYC), summing to 1.9 min.", "r²SCAN single point with band energies, 4 runs (6 atoms, 490 k-points): from 7 s (bands at 396 k-points) to 13 s (bands at 1,296 k-points) on 16 vCPUs (AMD EPYC), summing to 42 s.", "BoltzTraP2, band interpolation and Boltzmann transport, 5 runs (6 atoms, 6 bands): from 10 s (396 irreducible k-points) to 72 s (2,592 irreducible k-points) on 4 vCPUs (AMD EPYC), summing to 2.0 min.", "Together these used 27 vCPU-minutes."]}}